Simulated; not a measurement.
{"formula": "Ti3MoGa", "space_group": "C2/m", "property": "electric field gradients and quadrupole couplings", "method": {"name": "r²SCAN", "program": "dft", "known_error": "In our tests on 74 crystals, none a known magnet or with a U, 83 quadrupole couplings lay typically 10% from the measured ones, but small ones can be far off, and in four salts with nearly degenerate d orbitals Fe's Mössbauer splittings were mostly 1.6 to 3 times too large."}, "notes": ["The gradients are for atoms at rest. Vzz is the tensor's principal value of largest size. A coupling is the size of eQVzz/h, for the isotope's tabulated quadrupole moment Q (Stone, IAEA, INDC(NDS)-0833, 2021). A site's number counts its element's sites in the structure's order.", "The gradients are those of the magnetic state, whose order, uneven filling of the orbitals or slight distortion can give a site a gradient or an asymmetry that the structure's symmetry forbids. Where it makes a site's atoms differ, the largest is given. An NQR line leaves out the hyperfine field of that order, which would split it.", "The remaining notes are on the crystal's structure and ground state.", "r²SCAN can give a metal moments that are too large, or that the real one lacks, and can choose the wrong order."], "caution": "Some of these results are doubtful; see the notes after them.", "values": {"sites": {"Ti1": {"Vzz_1e21_V_per_m2": -2.73, "asymmetry": 0.67, "isotope": "49Ti", "quadrupole_coupling_size_MHz": 16.3, "highest_NQR_line_MHz": 3.32}, "Ti2": {"Vzz_1e21_V_per_m2": -1.02, "asymmetry": 0.79, "isotope": "49Ti", "quadrupole_coupling_size_MHz": 6.11, "highest_NQR_line_MHz": 1.22}, "Ti3": {"Vzz_1e21_V_per_m2": 1.83, "asymmetry": 0.26, "isotope": "49Ti", "quadrupole_coupling_size_MHz": 10.9, "highest_NQR_line_MHz": 2.32}, "Mo": {"Vzz_1e21_V_per_m2": -3.14, "asymmetry": 0.97, "isotope": "95Mo", "quadrupole_coupling_size_MHz": 1.67, "highest_NQR_line_MHz": 0.444}, "Ga": {"Vzz_1e21_V_per_m2": 5.99, "asymmetry": 0.02, "Vzz_axis": "at 58° to its shortest bond (to Ti)", "isotope": "69Ga", "quadrupole_coupling_size_MHz": 24.7, "highest_NQR_line_MHz": 12.4}}}, "structure": {"cell": {"a": 13.579, "b": 4.303, "c": 5.519, "beta": 93.84}, "sites": [["Ti", "4i", 0.0013, 0, 0.2484], ["Ti", "4i", 0.205, 0, 0.6748], ["Ti", "4i", 0.3884, 0, 0.0262], ["Mo", "4i", 0.1942, 0, 0.1666], ["Ga", "4i", 0.3947, 0, 0.5215]], "relaxed_in": "r²SCAN", "starting_structure": "a calculated one from the Alexandria database"}, "ground_state": {"method": "r²SCAN", "program": "dft", "energy_above_hull_meV_per_atom": 74, "magnetic_order": "antiferromagnetic"}, "notes_on_the_results": {"notes": ["By Löwdin's projections, Ga's p orbital along the axis of Vzz holds 0.83 electrons, and the two across it 0.99 each on average. These counts move charge from anions to cations, so they compare only between sites with like neighbours, and to about 0.03 electron. In our tests an imbalance of under 0.2 electron followed the gradient poorly.", "At Ti1, Ti2, Ti3 and Mo, a coarser mesh of k-points may change the gradient by up to a quarter, or by 0.04 × 10²¹ V/m² where it is small.", "Where the asymmetry is near 1, Vzz's sign and axis say little."]}, "run_times": {"this_property": ["r²SCAN single point with electric field gradients, 2 runs (20 atoms, spin-polarised): 4.5 min (336 k-points) and 6.7 min (693 k-points) on 16 vCPUs (Intel Xeon).", "r²SCAN single point (20 atoms, 288 k-points, spin-polarised): 3.7 min on 16 vCPUs (Intel Xeon).", "Together these used 4.0 vCPU-hours."]}}